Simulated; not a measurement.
{"formula": "SrNiPdP2", "space_group": "I-4m2", "property": "Bader charges", "method": {"name": "r²SCAN, with Bader's analysis of the density", "program": "our DFT code", "known_error": "In our tests on over 100 crystals, our DFT code's and VASP's mean charges of an element differed by 0.01 e in the median, and by about 0.3 e at most, in perchlorates, where our DFT code's match a calculation with all the electrons."}, "notes": ["A Bader charge is not an oxidation state: in a salt it's usually smaller, and in an alloy it also counts how the atoms share the space.", "Our own script averages the atoms' charges, and gives any maximum of the density on a bond between two like atoms of a non-metal or metalloid to those atoms.", "Electrons between the atoms, as in an electride, count as an atom's unless the density has a maximum there."], "values": {"mean_charges_e": {"Sr": 1.37, "Ni": 0.11, "Pd": -0.29, "P": -0.6}, "mean_basin_volumes_Å3": {"Sr": 16.2, "Ni": 13.0, "Pd": 17.2, "P": 18.1}}, "structure": {"cell": {"a": 4.135, "c": 9.662}, "sites": [["Sr", "2a", 0, 0, 0], ["Ni", "2c", 0, 0.5, 0.25], ["Pd", "2d", 0, 0.5, 0.75], ["P", "4e", 0, 0, 0.3791]], "relaxed_in": "r²SCAN", "starting_structure": "a calculated one from the Open Quantum Materials Database"}, "ground_state": {"method": "r²SCAN", "program": "our DFT code", "energy_above_hull_meV_per_atom": 81, "magnetic_order": "none"}, "run_times": {"this_property": ["Our DFT code, r²SCAN single point with Bader charges (5 atoms, 1,125 k-points): 17 s on 4 vCPUs (AMD EPYC)."]}}